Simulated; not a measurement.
{"formula": "BaPt2Bi2", "space_group": "I4/mmm", "property": "optical response and colour of a metal", "method": {"name": "r²SCAN+rVV10", "program": "dft", "known_error": "In our tests on 21 metals, its reflectance near 633 nm missed the measured one by 4 percentage points in the median, but by 19 to 28 in copper, TiN and AuAl₂, and in an earlier test by 38 in VN."}, "notes": ["The spectrum is that of independent particles, without local fields or spin–orbit coupling. The free electrons' damping isn't calculated, but taken as 0.1 eV. The transitions between bands are smeared by 0.1 eV, and their lifetimes, which would smooth peaks and dips, are left out.", "A reflectance is a flat surface's at normal incidence, and the colour is that of its mirror reflection in daylight. They and ε are means over polarisations. The film is free-standing and has that mean ε, and the sunlight is AM1.5G. The sphere is far smaller than the wavelength, and a value for a range is a mean over photon energy.", "The lowest plasmon is taken as the first energy at which ε₁ rises through zero with an ε₂ under 2, or under 5 if that zero is sharp. The strongest peak of energy loss can lie far higher. Over 8 eV ε₁ often grazes zero, so the plasmon can be many eV wide, and another zero could have counted. Its energy hasn't been tested against measurement."], "structure": {"cell": {"a": 4.962, "c": 10.601}, "sites": [["Ba", "2a", 0, 0, 0], ["Pt", "4e", 0, 0, 0.3731], ["Bi", "4d", 0, 0.5, 0.25]], "relaxed_in": "r²SCAN+rVV10", "starting_structure": "a calculated one from the Alexandria database"}, "values": {"unscreened_plasma_energy_of_free_electrons_eV": 4.8, "least_unscreened_plasma_energy_over_polarisations_eV": 3.16, "polarisation_of_plasmon_and_onset": "across c", "lowest_plasmon_eV": 10.85, "interband_onset_eV": null, "reflectance_percent": {"450 nm": 41, "550 nm": 48, "633 nm": 58, "650 nm": 59}, "permittivity_at_633_nm": {"ε1": -5.3, "ε2": 11}, "interband_ε2": {"0.5 eV": 83, "0.75 eV": 53, "1 eV": 28, "1.25 eV": 20, "1.5 eV": 14, "2 eV": 10, "3 eV": 8.0, "5 eV": 9.1}, "plasmonic_quality_−ε1/ε2_at_633_nm": 0.49, "colour_CIELAB": {"L*": 75, "a*": 4, "b*": 9, "C*": 10}, "sunlight_absorbed_by_an_opaque_piece_percent": 39, "daylight_through_a_10_nm_film_percent": 41, "width_of_hyperbolic_range_eV": 0.0, "absorption_of_a_small_sphere_in_water_um2_per_um3": {"400 to 700 nm": 26, "700 to 1350 nm": 5.7}, "mean_interband_ε2_from_800_to_2500_nm": 36}, "ground_state": {"method": "r²SCAN+rVV10", "program": "dft", "energy_above_hull_meV_per_atom": 75, "magnetic_order": "none"}, "notes_on_the_results": {"notes": ["The free electrons' plasma energy is 4.80 eV (5.4 across c and 3.2 along c). The plasmon is given for light polarised across c, where the crystal conducts best. That polarisation's ε₁ first rises through zero at 2.82 eV, but with an ε₂ of 8.3 that is too damped to count as a plasmon. The lowest zero that is sharp, or has little loss, is the plasmon at 10.85 eV.", "Up to 8 eV, the mean ε₂ of the transitions between bands has a local peak of 10 at 4.3 eV. For light polarised across c, the ε₂ of the transitions between bands is already over 1 at 0.3 eV, the lowest energy that is looked at, so no onset is given. A clear window, in which it stays under 1 just above the plasmon, is looked for only where the plasmon lies under 5 eV.", "At 633 nm, by axis, ε is −7.5 + 9.5i across c and −0.86 + 13i along c. Depending on the polarisation, it reflects 62% across c and 48% along c, a contrast of 14 points.", "The absorption of a small sphere of it in water has no strong, clear peak between 0.5 and 5 eV, but rises to 53 μm² per μm³ by 5 eV. The sphere's plasmon needs ε₁ near −3.5 and a small ε₂.", "From 2.14 eV to 2.59 eV, ε₁ is negative for one polarisation and positive for another, and that is the widest of several such stretches. But to count as hyperbolic it has to be larger in size than ε₂ in both, and no such range is 0.05 eV wide. Within that stretch it comes nearest at 2.36 eV, where ε is −2.8 + 8.4i across c and 1.8 + 11i along c.", "The remaining notes are on the crystal's structure and ground state.", "The crystal lies 75 meV per atom above another structure of this formula, one built by analogy with a form of BaPd₂Bi₂, in space group P2_1/m.", "Spin–orbit coupling takes the ground state's density of states at the Fermi level from 0.45 to 0.56 per eV per atom."]}, "run_times": {"this_property": ["r²SCAN+rVV10 single point with independent-particle optics (5 atoms, 432 k-points, 91 bands, k·p interpolation between the k-points): 80 s on 4 vCPUs (Intel Xeon)."]}}